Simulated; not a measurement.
{"formula": "C8H4N4O2Pb", "space_group": "C222_1", "property": "spin–orbit splittings at the band edges", "method": {"name": "r²SCAN with spin–orbit coupling", "program": "dft", "known_error": "In our tests on 11 semiconductors with no atom heavier than tellurium, r²SCAN's split-off energies were typically 5% under the measured ones (in Carrier and Wei, arXiv:cond-mat/0403409), while its gaps are usually too narrow, and its spin splittings have had only one test against measurement (Sakano et al., arXiv:1205.3005)."}, "notes": ["The bands, and so the gap, were made self-consistent with spin–orbit coupling, with no atom moved.", "Coordinates of k are in the reciprocal axes of the conventional cell.", "The remaining notes are on the crystal's structure and ground state.", "The gap in r²SCAN+rVV10 is typically 20 to 30% too narrow, by our tests."], "caution": "The crystal's structure or ground state is in some doubt; see the notes after the results.", "values": {"r²SCAN_gap_without_the_coupling_eV": 3.7, "r²SCAN_gap_with_the_coupling_eV": 3.68, "valence_top_at": "near k = (0.42, 0.92, 0.42)", "conduction_bottom_at": "near k = (0.38, 0.96, 0)", "valence_spin_splitting_meV": 5, "conduction_spin_splitting_meV": 3}, "structure": {"cell": {"a": 7.006, "b": 17.06, "c": 7.329}, "sites": [["Pb", "4b", 0, 0.0617, 0.25], ["C", "4b", 0, 0.56, 0.25], ["C", "4b", 0, 0.6455, 0.25], ["C", "4b", 0, 0.8087, 0.25], ["C", "4b", 0, 0.8954, 0.25], ["C", "8c", 0.1072, 0.3134, 0.6201], ["C", "8c", 0.1064, 0.2322, 0.62], ["O", "8c", 0.0164, 0.0672, 0.6018], ["N", "8c", 0.092, 0.4407, 0.2617], ["N", "8c", 0.1544, 0.485, 0.7287], ["H", "8c", 0.1837, 0.3456, 0.5154], ["H", "8c", 0.1905, 0.1999, 0.5209]], "relaxed_in": "r²SCAN+rVV10", "starting_structure": "a measured one from the Crystallography Open Database"}, "ground_state": {"method": "r²SCAN+rVV10", "program": "dft", "energy_above_hull_meV_per_atom": 242, "magnetic_order": "none"}, "notes_on_the_results": {"notes": ["Without the coupling, neither edge is a threefold level that lies clear of the other bands, so no split-off energy is given.", "Spins at the valence edge: the band's two branches lie 5.2 meV apart. The edge lies 0.185 Å⁻¹ from the zone-boundary point k = (0.5, 0.5, 0.5), where time reversal makes them meet, and 33 meV higher than the band there. That is more than the splitting, so the edge has been moved by something else, and no linear coefficient describes it.", "Spins at the conduction edge: the band's two branches lie 3.3 meV apart. The edge is a valley away from the k-points at which time reversal makes them meet, so it has no linear coefficient.", "The remaining notes are on the crystal's structure and ground state.", "Its volume ends 5% smaller than in the measured structure from which it began."]}, "run_times": {"this_property": ["r²SCAN single point (38 atoms, 24 k-points): 16 s on 4 vCPUs (AMD EPYC).", "r²SCAN single point (38 atoms, 96 k-points): 15 s on 16 vCPUs (AMD EPYC).", "r²SCAN single point with band energies, 4 runs (38 atoms, 24 k-points): from 12 s (bands at 10 k-points) to 24 s (bands at 41 k-points) on 16 vCPUs (AMD EPYC), summing to 72 s.", "r²SCAN+SOC single point with band energies (38 atoms, 24 k-points, with a search for the band edges over many further k-points): 89 s on 16 vCPUs (AMD EPYC).", "Together these used 48 vCPU-minutes."]}}